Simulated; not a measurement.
{"formula": "Zn2SnO4", "space_group": "P4_122", "property": "lattice thermal conductivity", "of": {"temperature_K": 300}, "method": {"name": "the phonons' Boltzmann equation with three-phonon, four-phonon and isotope scattering, and wave-like tunnelling between branches, on forces from r²SCAN", "program": "The DFT code, phono3py 4.13 and FourPhonon 1.3, with our own scripts for the force constants", "known_error": "In our test of r²SCAN near 300 K on 44 crystals that are bonded in three dimensions, it lay typically 13% above single crystals' measured values and 50% above polycrystals', and one in ten was off by a factor of 2."}, "notes": ["The crystal is taken as perfectly ordered, and any mixing of its elements on one kind of site, as in a solid solution, would usually lower the conductivity, and greatly if their masses differ widely.", "The conductivity is a mean over directions, for the perfect lattice as it is at 0 K, whether or not that survives to this temperature.", "The force constants were fitted to the forces in 50 randomly displaced supercells, with Born charges found by perturbation theory with r²SCAN.", "The strongest bonds set the cubic forces' share, which says little of a loosely held atom.", "The carriers' medians are weighted by the heat that each mode carries, and that of the free path needn't be the product of the other two. These medians follow whichever modes still carry the heat, so more scattering can raise them.", "Branches are counted from the lowest at each wavevector.", "The phonons' mesh has 245 wavevectors, and a listed mode's share of the heat is that of all its equivalent wavevectors together. The modes nearest Γ also stand for the longer waves that the mesh misses, so their shares, and those of the lowest frequencies, depend on the mesh.", "Tunnelling between branches is in the conductivity, and is left out of the shares of the heat and of the medians. Tunnelling isn't calculated again for any figure in grains, with one isotope or without four-phonon scattering.", "The grains' walls are taken to scatter every phonon.", "Wavevectors q are in the reciprocal axes of the conventional cell.", "The values leave out spin–orbit coupling.", "The remaining notes are on the crystal's structure and ground state.", "The gap of an oxide of Zn, Cd, In or tetravalent Sn in r²SCAN is often half the real one."], "structure": {"cell": {"a": 6.133, "c": 8.616}, "sites": [["Zn", "4a", 0, 0.2248, 0], ["Zn", "4c", 0.2539, 0.2539, 0.375], ["Sn", "4b", 0.5, 0.2339, 0], ["O", "8d", 0.0103, 0.2553, 0.756], ["O", "8d", 0.2574, 0.4775, 0.9901]], "relaxed_in": "r²SCAN", "starting_structure": "a calculated one from the Alexandria database"}, "values": {"conductivity_W_per_m_K": 9.6, "conductivity_by_axis_W_per_m_K": {"a": 9.5, "b": 9.5, "c": 9.9}, "isotopically_pure_conductivity_W_per_m_K": 9.7, "conductivity_in_100_nm_grains_W_per_m_K": 4.2, "lattice_thermal_diffusivity_mm2_per_s": 3.4, "isochoric_heat_capacity_MJ_per_m3_K": 2.81, "heat_carriers": {"median_free_path_nm": 170, "median_speed_km_per_s": 3.3, "median_lifetime_ps": 42, "percent_of_heat_capacity_that_carries_half_the_heat": 0.36}, "frequency_below_which_heat_is_carried_cm-1": {"50%": 49, "90%": 89}, "percent_of_heat_by_frequency_cm-1": {"0 to 40": 36, "40 to 60": 30, "60 to 80": 20, "80 to 100": 7, "100 to 120": 2, "120 to 140": 1, "over 140": 5}, "percent_of_heat_by_branch": {"1": 25, "2": 38, "3": 25, "4": 3, "5": 1, "6": 0, "7 to 84": 7}, "modes_that_carry_the_most_heat": [{"branch": 2, "at": "q = (1/7, 0, 0)", "equivalent_wavevectors": 4, "frequency_cm-1": 28, "speed_km_per_s": 3.5, "lifetime_ps": 170, "percent_of_heat": 9.1}, {"branch": 3, "at": "q = (1/7, 0, 0)", "equivalent_wavevectors": 4, "frequency_cm-1": 49, "speed_km_per_s": 6.2, "lifetime_ps": 54, "percent_of_heat": 8.6}, {"branch": 3, "at": "q = (1/7, 0, 1/5)", "equivalent_wavevectors": 8, "frequency_cm-1": 70, "speed_km_per_s": 6.0, "lifetime_ps": 29, "percent_of_heat": 7.3}, {"branch": 2, "at": "q = (0, 0, 1/5)", "equivalent_wavevectors": 2, "frequency_cm-1": 27, "speed_km_per_s": 3.5, "lifetime_ps": 180, "percent_of_heat": 4.4}, {"branch": 2, "at": "q = (1/7, 1/7, 1/5)", "equivalent_wavevectors": 8, "frequency_cm-1": 47, "speed_km_per_s": 3.4, "lifetime_ps": 60, "percent_of_heat": 4.4}, {"branch": 1, "at": "q = (0, 0, 1/5)", "equivalent_wavevectors": 2, "frequency_cm-1": 27, "speed_km_per_s": 3.4, "lifetime_ps": 160, "percent_of_heat": 3.9}, {"branch": 2, "at": "q = (1/7, 0, 1/5)", "equivalent_wavevectors": 8, "frequency_cm-1": 33, "speed_km_per_s": 3.0, "lifetime_ps": 59, "percent_of_heat": 3.9}, {"branch": 1, "at": "q = (1/7, 0, 1/5)", "equivalent_wavevectors": 8, "frequency_cm-1": 31, "speed_km_per_s": 2.8, "lifetime_ps": 62, "percent_of_heat": 3.4}], "heat_capacity_weighted_anharmonic_linewidth_percent_of_frequency": 2.2, "cubic_forces_at_classical_thermal_displacements_percent_of_harmonic": 16, "four_phonon_percent_of_heat_carrying_phonons_scattering": 7, "tunnelling_percent_of_conductivity": 5}, "ground_state": {"method": "r²SCAN", "program": "dft", "energy_above_hull_meV_per_atom": 8, "magnetic_order": "none"}, "notes_on_the_results": {"notes": ["The conductivity would be 7% higher without four-phonon scattering, and unchanged in the relaxation-time approximation.", "Our own correction for the longest sound waves, which phono3py's mesh samples poorly, gives 22% of the conductivity.", "A separate calculation of its harmonic spectrum, by frozen waves, found no imaginary mode at its own wavevectors."]}, "run_times": {"this_property": ["Drawing of randomly displaced supercells: 2 s on 4 vCPUs (AMD EPYC).", "r²SCAN single point, 54 runs: from 10 s (84 atoms, 4 k-points) to 2.0 min (140 atoms, 6 k-points) on 16 vCPUs, summing to 31 min.", "r²SCAN DFPT permittivity and Born charges with their ground state (28 atoms, 54 k-points, 96-point k-mesh for the field's response in a reduced basis): 3.8 min on 16 vCPUs (AMD EPYC).", "phono3py and FourPhonon, phonon Boltzmann transport with three-phonon scattering and randomly sampled four-phonon processes, after a fit of force constants to given forces (28 atoms, 245 three-phonon q-points): 6.0 min on 16 vCPUs (AMD EPYC).", "Together these used 11 vCPU-hours."]}}